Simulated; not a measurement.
{"formula": "Tl4YNp3S8", "space_group": "R-3m", "property": "electric field gradients and quadrupole couplings", "method": {"name": "r²SCAN+rVV10", "program": "dft", "known_error": "In our tests on 74 crystals, none a known magnet or with a U, 83 quadrupole couplings lay typically 10% from the measured ones, but small ones can be far off, and in four salts with nearly degenerate d orbitals Fe's Mössbauer splittings were mostly 1.6 to 3 times too large."}, "notes": ["The gradients are for atoms at rest. Vzz is the tensor's principal value of largest size. A coupling is the size of eQVzz/h, for the isotope's tabulated quadrupole moment Q (Stone, IAEA, INDC(NDS)-0833, 2021). A site's number counts its element's sites in the structure's order.", "Spin–orbit coupling is left out, which can move the gradients at and beside Tl and Np. In our tests it moved some heavy elements' by next to nothing, and Bi's in Bi₂Se₃ by over half.", "We haven't compared a gradient at Tl1 and Tl2 with measurement, so the known error doesn't cover it.", "The gradients are those of the magnetic state, whose order, uneven filling of the orbitals or slight distortion can give a site a gradient or an asymmetry that the structure's symmetry forbids. Where it makes a site's atoms differ, the largest is given. An NQR line leaves out the hyperfine field of that order, which would split it.", "The remaining notes are on the crystal's structure and ground state.", "A partly filled 5f shell has several states in r²SCAN, and a calculation can end in one that is up to 0.1 eV per atom above the lowest, with another gap and another ranking of the magnetic orders.", "The ground state's moments on neptunium are the spins alone, without the orbital moments that spin–orbit coupling brings. The real moments on neptunium, and their order, may be quite different, or they may vanish.", "r²SCAN puts the filled 5f levels of neptunium too high and the empty ones too low, so the real gap may be much wider than r²SCAN's.", "The ground state's band edges weren't searched for again with spin–orbit coupling, so its gap with that may be too wide. The ground state's two gaps alone don't show whether spin–orbit coupling has inverted the bands.", "With spin–orbit coupling a gap in r²SCAN+rVV10 is usually too narrow, unless the bands are inverted, so it needn't be nearer the real one than the gap without.", "r²SCAN+rVV10 can choose the wrong magnetic order, or give one to a crystal that really has none."], "caution": "The crystal's structure or ground state is in some doubt; see the notes after the results.", "values": {"sites": {"Tl1": {"Vzz_1e21_V_per_m2": -4.61, "asymmetry": 0.0}, "Tl2": {"Vzz_1e21_V_per_m2": -6.29, "asymmetry": 0.05}, "Y": {"Vzz_1e21_V_per_m2": 1.79, "asymmetry": 0.0}, "Np": {"Vzz_1e21_V_per_m2": null}, "S1": {"Vzz_1e21_V_per_m2": 1.84, "asymmetry": 0.0, "Vzz_axis": "along c", "isotope": "33S", "quadrupole_coupling_size_MHz": 3.09, "highest_NQR_line_MHz": 1.55}, "S2": {"Vzz_1e21_V_per_m2": 1.56, "asymmetry": 0.54, "Vzz_axis": "at 46° to its shortest bond (to Y)", "isotope": "33S", "quadrupole_coupling_size_MHz": 2.62, "highest_NQR_line_MHz": 1.37}}}, "structure": {"cell": {"a": 8.177, "c": 22.199}, "sites": [["Tl", "3a", 0, 0, 0], ["Tl", "9e", 0.5, 0, 0], ["Y", "3b", 0, 0, 0.5], ["Np", "9d", 0.5, 0, 0.5], ["S", "6c", 0, 0, 0.2342], ["S", "18h", 0.1695, 0.8305, 0.0994]], "relaxed_in": "r²SCAN+rVV10", "starting_structure": "a calculated one from the Alexandria database"}, "ground_state": {"method": "r²SCAN+rVV10", "program": "dft", "energy_above_hull_meV_per_atom": 5, "magnetic_order": "antiferromagnetic", "kind_of_order_is_decided_in_this_method": false}, "notes_on_the_results": {"notes": ["In 10²¹ V/m², Vzz comes out as +17.0 (asymmetry 0.10) at Np. That isn't given as a value, since the f shell may be partly filled, and this calculation can't be relied on for which of its orbitals are filled.", "By Löwdin's projections, S1's p orbital along the axis of Vzz holds 1.51 electrons, and the two across it 1.55 each on average; S2's p orbital along the axis of Vzz holds 1.53 electrons, and the two across it 1.57 each on average. These counts move charge from anions to cations, so they compare only between sites with like neighbours, and to about 0.03 electron. In our tests an imbalance of under 0.2 electron followed the gradient poorly.", "The remaining notes are on the crystal's structure and ground state.", "The magnetic order is undecided, since the lowest states are too close to rank with confidence.", "The gap depends on the order: in r²SCAN+rVV10 and on the same k-points, another state, with a net moment of 12.0 μB per formula unit, has a gap that is 0.08 eV narrower."]}, "run_times": {"this_property": ["r²SCAN+rVV10 single point with electric field gradients (32 atoms, 49 k-points, spin-polarised): 8.4 min on 16 vCPUs (Intel Xeon).", "r²SCAN+rVV10 single point (32 atoms, 49 k-points, spin-polarised): 7.1 min on 16 vCPUs (Intel Xeon).", "Together these used 4.2 vCPU-hours."]}}